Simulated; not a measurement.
{"formula": "Sr3AlSb3", "space_group": "Pnma", "property": "Mössbauer parameters", "of": {"nucleus": "121Sb"}, "method": {"name": "r²SCAN+rVV10", "program": "dft", "known_error": "In our tests its isomer shifts missed 16 measured ones by 0.5 mm/s on average, and its quadrupole couplings missed 83 measured ones of various elements, three of them Sb's, by 10% in the median."}, "notes": ["The parameters are for atoms at rest. Velocities are for the γ ray of 37.13 keV. The coupling is eQVzz, for the ground level's tabulated quadrupole moment Q of −543 mb (Stone, IAEA, INDC(NDS)-0833, 2021). A site's number counts its element's sites in the structure's order.", "The isomer shift is against InSb, from the density at the nucleus by a straight line that is fitted to the measured shifts of 16 sites. In our tests that line put InSb itself at +0.47 mm/s, and not at zero. How well it ranks similar crystals hasn't been tested.", "Spin–orbit coupling is left out, which can move the gradients at and beside Sb. In our tests it moved some heavy elements' by next to nothing, and Bi's in Bi₂Se₃ by over half.", "Where the asymmetry is near 1, the signs and Vzz's axis say little.", "The remaining notes are on the crystal's structure and ground state.", "Without spin–orbit coupling, a narrow gap in r²SCAN+rVV10 of a compound of Sb, Te, Hg or Tl can be too wide as well as too narrow.", "With spin–orbit coupling a gap in r²SCAN+rVV10 is usually too narrow, so it needn't be nearer the real one than the gap without."], "caution": "The crystal's structure or ground state is in some doubt; see the notes after the results.", "structure": {"cell": {"a": 13.489, "b": 4.672, "c": 14.79}, "sites": [["Sr", "4c", 0.065, 0.25, 0.1085], ["Sr", "4c", 0.2727, 0.25, 0.2807], ["Sr", "4c", 0.355, 0.25, 0.9918], ["Al", "4c", 0.0675, 0.25, 0.7039], ["Sb", "4c", 0.0345, 0.25, 0.3451], ["Sb", "4c", 0.1082, 0.25, 0.8856], ["Sb", "4c", 0.2467, 0.25, 0.619]], "relaxed_in": "r²SCAN+rVV10", "starting_structure": "a guess, made by putting other elements into another crystal's structure, and relaxing or resizing it with learned potentials"}, "values": {"sites": {"Sb1": {"isomer_shift_mm_per_s": 1.21, "quadrupole_coupling_mm_per_s": 8.75, "Vzz_1e21_V_per_m2": -20.0, "asymmetry": 0.88, "Vzz_axis": "at 87° to its shortest bond (to Al)"}, "Sb2": {"isomer_shift_mm_per_s": 1.16, "quadrupole_coupling_mm_per_s": -10.59, "Vzz_1e21_V_per_m2": 24.2, "asymmetry": 0.38, "Vzz_axis": "at 12° to its shortest bond (to Al)"}, "Sb3": {"isomer_shift_mm_per_s": 1.14, "quadrupole_coupling_mm_per_s": -9.17, "Vzz_1e21_V_per_m2": 20.9, "asymmetry": 0.03, "Vzz_axis": "towards a neighbouring Al"}}, "mean_isomer_shift_mm_per_s": 1.17}, "ground_state": {"method": "r²SCAN+rVV10", "program": "dft", "energy_above_hull_meV_per_atom": 12, "magnetic_order": "none"}, "notes_on_the_results": {"notes": ["By Löwdin's projections, Sb1's valence shell holds 1.46 s and 3.88 p electrons, of which the p orbital along the axis of Vzz holds 1.46 electrons, and the two across it 1.21 each on average; Sb2's valence shell holds 1.46 s and 3.94 p electrons, of which the p orbital along the axis of Vzz holds 1.13 electrons, and the two across it 1.40 each on average; Sb3's valence shell holds 1.47 s and 3.92 p electrons, of which the p orbital along the axis of Vzz holds 1.13 electrons, and the two across it 1.39 each on average. These counts move charge from anions to cations, so they compare only between sites with like neighbours, and to about 0.03 electron. In our tests such counts followed large changes of a gradient, but not always those of about 10%. In a few test crystals an s electron was worth about −19 mm/s of shift, and a p electron +1.", "The remaining notes are on the crystal's structure and ground state.", "The crystal lies 12 meV per atom above another structure of this formula, one from the Materials Project in space group Cmce.", "The ground state's band edges weren't searched for again with spin–orbit coupling, so its gap with that may be too wide."]}, "run_times": {"this_property": ["r²SCAN+rVV10 single point with electric field gradients (28 atoms, 60 k-points): 31 s on 16 vCPUs (Intel Xeon).", "r²SCAN+rVV10 single point (28 atoms, 60 k-points): 41 s on 16 vCPUs (AMD EPYC).", "Together these used 19 vCPU-minutes."]}}